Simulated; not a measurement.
{"molecule": "TiF2(NMe2)2", "what": "How bis(dimethylamido)difluorotitanium ionises, takes up an electron and breaks into ions, in the gas", "formula": "C4H12F2N2Ti", "ligands": {"NMe2": "dimethylamido"}, "about": "Each species is calculated as one molecule in vacuum, in its lowest form found. Molecules are chosen to fill series, and some have never been made.", "series": ["The ions of MF2(NMe2)2, in the gas", "The ions of Ti(NMe2)2X2, in the gas", "The ions of TiF2X2, in the gas", "The ions of TiFₙ(NMe2)2, in the gas", "The ions of TiF₄₋ₙ(NMe2)ₙ, in the gas", "The ions of TiF2(NMe2)ₙ, in the gas", "Ions by the loss of F from MF2(NMe2)2, in the gas", "Ions by the loss of X from Ti(NMe2)2X2, in the gas", "Ions by the loss of F from TiF2X2, in the gas", "Ions by the loss of F from TiF₄₋ₙ(NMe2)ₙ, in the gas", "Ions by the loss of F from TiF2(NMe2)ₙ, in the gas", "Ions by the loss of NMe2 from MF2(NMe2)2, in the gas", "Ions by the loss of NMe2 from Ti(NMe2)2X2, in the gas", "Ions by the loss of X from TiF2X2, in the gas", "Ions by the loss of NMe2 from TiFₙ(NMe2)2, in the gas", "Ions by the loss of NMe2 from TiF₄₋ₙ(NMe2)ₙ, in the gas"], "method": {"program": "PySCF 2.15.1, with density fitting. Our own code converges most of its orbitals, by direct minimisation, moves the atoms, and does some of its sums in a faster order.", "structures": "Relaxed in ωB97X-D3(BJ) and def2-TZVP (def2-SVP on C and H past 12 atoms), with core potentials beyond Kr, and with diffuse s and p functions for an anion. Differences of its forces gave the harmonic vibrations. Hirshfeld's charges and spins rest on spherical, spin-restricted Hartree–Fock atoms in their ground configurations, with fractional fillings.", "search": "A neutral's shapes, conformers and spins were searched with the learned potential OrbMol-v2, and then with DFT. Each ion was relaxed in its likely spins, first in def2-SVP, from the neutral's structure, from forms that the potential proposed and, with up to 8 atoms, from stretched and bent ones. NMe2⁺ also started with a hydrogen moved on to the radical's N, O or S. An ion is given in the lowest form that any start reached, even if its bonds changed. Other isomers weren't searched for, and may lie lower.", "energies": "Differences of single points on those structures, with all electrons and scalar relativity (X2C), in x2c-TZVPPall with diffuse s, p and d functions (on H, x2c-TZVPall with a diffuse s). Each electronic state is the lowest found in ωB97X-D3(BJ), and the other methods start from it. Open shells are unrestricted, and so is a singlet where that was found to lower it. The main method is ωB97M-V, whose VV10 term is added after convergence, and B2GP-PLYP is a double hybrid. Each species has the spin that is lowest in ωB97M-V, unless all three other functionals put another lower. PBE0, and r²SCAN more so, tend to spread a hole or an extra electron too widely, which makes such ions too stable. An anion counts only if it holds its electron, in ωB97M-V and at its own structure, since the energy of one that doesn't depends on the basis.", "shared_terms": "Every method's value includes the same spin–orbit shift, from two-component X2C with Boettger's screening, in a split-valence basis, with 30% exact and 70% non-collinear Slater exchange, whose spin part is scaled where a transition metal's spin would otherwise change. In tests that scaling itself lowered a state by up to 0.14 eV (2% of an ionisation energy), and which states had it isn't recorded. The shift can also miss much of a degenerate level's lowering, which matters most in small radicals of heavy metals. Adiabatic values and thresholds are for 0 K, with the same unscaled zero-point energies. Vertical ones have none. An affinity is positive where the anion lies below the neutral.", "neutrals_whose_search_was_refined_in_PBE0-D3(BJ)_in_dft": ["TiF(NMe2)2", "NMe2"]}, "checks_against_measurements": ["On 24 measured vertical ionisation energies of transition metals' compounds (d⁰ and d¹⁰ halides and oxides, metallocenes and two carbonyls), ωB97M-V is off by a mean of 0.22 eV (2.3%), which passes the limit of 5% that was set beforehand, as do its trends. It had no case like this one, so this counts as unchecked.", "On 23 measured adiabatic ionisation energies of transition metals' compounds (small oxides, carbonyls, Cp compounds and three monofluorides), ωB97M-V is off by a mean of 0.22 eV (2.9%), which passes the limit of 5% that was set beforehand, as do its trends. It had no case like this one, so this counts as unchecked.", "On 36 measured adiabatic electron affinities of transition metals' compounds (mostly oxides and carbonyls, with only two halides), ωB97M-V is off by a mean of 0.20 eV (9.8%), which passes the limit of 12% that was set beforehand, as do its trends. It had no case like this one, so this counts as unchecked.", "On 14 measured vertical detachment energies (two thirds of them of metal halides' closed-shell anions), ωB97M-V is off by a mean of 0.13 eV (2.7%), but that is too few to judge. It gave no value for 1 more. Its mean signed error is -2.0%, and its largest is 0.22 eV. Its differences between related molecules are 17% off, and 5 of the 5 that are clearly not zero have the right sign. The other methods' mean errors are PBE0-D3(BJ) 11.1% on 14, r²SCAN-D4 15.0% on 14, B2GP-PLYP-D3(BJ) 5.4% on 14, CCSD(T) 1.2% on 14.", "On 16 measured thresholds of dissociative ionisation (of halomethanes, three hydrides and three carbonyls), ωB97M-V is off by a mean of 0.25 eV (2.1%), which passes the limit of 3% that was set beforehand, as do its trends. It had no case like this one, so this counts as unchecked.", "Vertical affinities and the other thresholds have no check of their own."], "check_of_the_search": "120 of these molecules, of up to 25 atoms, were drawn at random and calculated again from other starts, with twice the search. Of 63 main-group ones, 59 kept their ionisation energies and adiabatic affinity within 0.05 eV (about 0.5% of an ionisation energy), and in 1 a value changed by over 0.2 eV or only one search found the ion. Of 57 with a transition metal, 54 kept their ionisation energies and adiabatic affinity within 0.05 eV (about 0.5% of an ionisation energy), and in none a value changed by over 0.2 eV or only one search found the ion.", "check_in_a_second_code": "Psi4 1.11 repeated ωB97M-V's single points for 56 small molecules drawn at random, from its own first guess and with no search for the electronic state. Of 99 adiabatic ionisation energies and affinities, 88 agree within 0.02 eV (about 0.2% of an ionisation energy, or 1% of an affinity), and 9 differ by over 0.1 eV. In 8 of those Psi4's total energies are the higher, as they would be if it stopped in a higher state. The median difference is 0.3 meV. ", "doubts": ["For 53 smaller compounds of Ti(IV), ωB97M-V's adiabatic affinities were a median 0.24 eV (14%) above CCSD(T)'s, its covalent bond energies 0.31 eV (8%) below, and its thresholds of attachment 0.37 eV (15%) below. The double hybrid's medians were within about 0.1 eV.", "Some of these results are doubtful; see the notes after them."], "ionisation": {"vertical_ionisation_energy": {"eV": {"ωB97M-V": 8.46, "PBE0-D3(BJ)": 8.32, "r²SCAN-D4": 8.17, "B2GP-PLYP-D3(BJ)": 8.44}, "agreement": "They agree on its sign, and span 0.29 eV (3% of ωB97M-V's).", "of_which_eV": {"spin–orbit": 0.0}}, "adiabatic_ionisation_energy": {"eV": {"ωB97M-V": 7.7, "PBE0-D3(BJ)": 7.5, "r²SCAN-D4": 7.37, "B2GP-PLYP-D3(BJ)": 7.95}, "agreement": "They agree on its sign, and span 0.58 eV (8% of ωB97M-V's).", "of_which_eV": {"zero-point": -0.04, "spin–orbit": 0.0}}, "the_ion's_relaxation_from_the_neutral's_structure_in_ωB97M-V_eV": -0.72, "the_orbital_that_is_emptied_in_ωB97M-V": {"percent_on": {"N 2p": 65, "H 1s": 16, "Ti 3d": 10}, "rms_radius_Å": 1.5, "without_that_electron_it_is_a": "doublet"}}, "attachment": {"adiabatic_electron_affinity": {"eV": {"ωB97M-V": 0.92, "PBE0-D3(BJ)": 0.74, "r²SCAN-D4": 0.41, "B2GP-PLYP-D3(BJ)": 0.6}, "agreement": "They agree on its sign, and span 0.51 eV (55% of ωB97M-V's).", "of_which_eV": {"zero-point": 0.11, "spin–orbit": 0.0}}, "anion's_vertical_detachment_energy": {"eV": {"ωB97M-V": 1.54, "PBE0-D3(BJ)": 1.33, "r²SCAN-D4": 0.92, "B2GP-PLYP-D3(BJ)": 1.14}, "agreement": "They agree on its sign, and span 0.62 eV (40% of ωB97M-V's).", "of_which_eV": {"spin–orbit": 0.0}}, "the_extra_electron's_orbital_in_the_relaxed_anion_in_ωB97M-V": {"percent_on": {"Ti 3d": 85, "F 2p": 5, "beyond the free atoms' filled and partly filled shells": 6}, "rms_radius_Å": 1.1, "without_that_electron_it_is_a": "singlet"}, "notes": ["At the neutral's structure, TiF2(NMe2)2⁻ isn't bound in these calculations, so no vertical affinity is given.", "With its dipole of 3.3 D in ωB97M-V, the neutral may hold an electron very weakly at its own structure, farther out than these bases reach."]}, "breaking": {"a_threshold_is": "The least energy that an electron has to bring, for two parts at rest in their lowest forms. An ion can appear later than that, since no barrier or rate of breaking is calculated, and attachment happens only at the molecule's resonances, which aren't calculated either. A negative threshold means that the step gives out energy. To break a bond into neutrals or an ion pair, an electron usually has to excite the molecule first, which can take several eV more than the energy given. Only the breaks that are listed were calculated, and another, such as one within a ligand or the loss of H2 or HX, may need less.", "breaks": [{"parts": [{"species": "TiF(NMe2)2", "name": "bis(dimethylamido)fluorotitanium", "spins": {"TiF(NMe2)2": "doublet"}, "notes": ["Its ions weren't calculated here."]}, {"species": "F", "name": "fluorine atom", "spins": {"F": "doublet", "F⁺": "triplet", "F⁻": "singlet"}, "in_ωB97M-V_eV": {"adiabatic ionisation energy": 17.43, "adiabatic electron affinity": 3.34}}], "thresholds": [{"bond dissociation energy at 0 K": "TiF2(NMe2)2 → TiF(NMe2)2 + F", "eV": {"ωB97M-V": 5.98, "PBE0-D3(BJ)": 5.95, "r²SCAN-D4": 6.29, "B2GP-PLYP-D3(BJ)": 6.22}, "agreement": "They agree on its sign, and span 0.34 eV (6% of ωB97M-V's).", "of_which_eV": {"zero-point": -0.09, "spin–orbit": 0.0}}, {"dissociative ionisation": "e⁻ + TiF2(NMe2)2 → TiF(NMe2)2 + F⁺ + 2 e⁻", "eV": {"ωB97M-V": 23.41, "PBE0-D3(BJ)": 23.38, "r²SCAN-D4": 23.81, "B2GP-PLYP-D3(BJ)": 23.59}, "agreement": "They agree on its sign, and span 0.43 eV (2% of ωB97M-V's).", "of_which_eV": {"zero-point": -0.09, "spin–orbit": 0.0}, "dissociation_energy_of_TiF2(NMe2)2⁺_into_these_in_ωB97M-V_eV": 15.71}, {"dissociative attachment": "e⁻ + TiF2(NMe2)2 → TiF(NMe2)2 + F⁻", "eV": {"ωB97M-V": 2.65, "PBE0-D3(BJ)": 2.73, "r²SCAN-D4": 3.0, "B2GP-PLYP-D3(BJ)": 2.86}, "agreement": "They agree on its sign, and span 0.35 eV (13% of ωB97M-V's).", "of_which_eV": {"zero-point": -0.09, "spin–orbit": 0.0}, "dissociation_energy_of_TiF2(NMe2)2⁻_into_these_in_ωB97M-V_eV": 3.57}]}, {"parts": [{"species": "TiF2(NMe2)", "name": "(dimethylamido)difluorotitanium", "spins": {"TiF2(NMe2)": "doublet", "TiF2(NMe2)⁺": "singlet", "TiF2(NMe2)⁻": "triplet"}, "in_ωB97M-V_eV": {"adiabatic ionisation energy": 7.59, "adiabatic electron affinity": 0.51}}, {"species": "NMe2", "name": "dimethylaminyl radical", "spins": {"NMe2": "doublet", "NMe2⁺": "singlet", "NMe2⁻": "singlet"}, "in_ωB97M-V_eV": {"adiabatic ionisation energy, to NMe2⁺ (rearranged)": 5.76, "adiabatic electron affinity": 0.47}, "notes": ["NMe2⁺ has 1 stretched or broken C–H bond (1.97 Å) and 1 new N–H contact at a bonding distance (1.02 Å).", "In the search's def2-SVP, the lowest form with the neutral's bonds is a triplet 3.2 eV higher, which may not be a minimum."]}], "thresholds": [{"bond dissociation energy at 0 K": "TiF2(NMe2)2 → TiF2(NMe2) + NMe2", "eV": {"ωB97M-V": 3.01, "PBE0-D3(BJ)": 3.04, "r²SCAN-D4": 3.18, "B2GP-PLYP-D3(BJ)": 3.34}, "agreement": "They agree on its sign, and span 0.33 eV (11% of ωB97M-V's).", "of_which_eV": {"zero-point": -0.14, "spin–orbit": 0.0}}, {"dissociative ionisation": "e⁻ + TiF2(NMe2)2 → TiF2(NMe2)⁺ + NMe2 + 2 e⁻", "eV": {"ωB97M-V": 10.6, "PBE0-D3(BJ)": 10.52, "r²SCAN-D4": 10.45, "B2GP-PLYP-D3(BJ)": 10.66}, "agreement": "They agree on its sign, and span 0.21 eV (2% of ωB97M-V's).", "of_which_eV": {"zero-point": -0.11, "spin–orbit": 0.0}, "dissociation_energy_of_TiF2(NMe2)2⁺_into_these_in_ωB97M-V_eV": 2.9}, {"dissociative ionisation": "e⁻ + TiF2(NMe2)2 → TiF2(NMe2) + NMe2⁺ (rearranged) + 2 e⁻", "eV": {"ωB97M-V": 8.77, "PBE0-D3(BJ)": 8.93, "r²SCAN-D4": 9.18, "B2GP-PLYP-D3(BJ)": 9.07}, "agreement": "They agree on its sign, and span 0.41 eV (5% of ωB97M-V's).", "of_which_eV": {"zero-point": 0.01, "spin–orbit": 0.0}, "dissociation_energy_of_TiF2(NMe2)2⁺_into_these_in_ωB97M-V_eV": 1.07}, {"dissociative attachment": "e⁻ + TiF2(NMe2)2 → TiF2(NMe2)⁻ + NMe2", "eV": {"ωB97M-V": 2.5, "PBE0-D3(BJ)": 2.53, "r²SCAN-D4": 2.83, "B2GP-PLYP-D3(BJ)": 2.9}, "agreement": "They agree on its sign, and span 0.40 eV (16% of ωB97M-V's).", "of_which_eV": {"zero-point": -0.23, "spin–orbit": 0.0}, "dissociation_energy_of_TiF2(NMe2)2⁻_into_these_in_ωB97M-V_eV": 3.42}, {"dissociative attachment": "e⁻ + TiF2(NMe2)2 → TiF2(NMe2) + NMe2⁻", "eV": {"ωB97M-V": 2.54, "PBE0-D3(BJ)": 2.64, "r²SCAN-D4": 2.78, "B2GP-PLYP-D3(BJ)": 2.87}, "agreement": "They agree on its sign, and span 0.33 eV (13% of ωB97M-V's).", "of_which_eV": {"zero-point": -0.22, "spin–orbit": 0.0}, "dissociation_energy_of_TiF2(NMe2)2⁻_into_these_in_ωB97M-V_eV": 3.47}, {"ion pair": "e⁻ + TiF2(NMe2)2 → TiF2(NMe2)⁻ + NMe2⁺ (rearranged) + e⁻", "eV": {"ωB97M-V": 8.26, "PBE0-D3(BJ)": 8.42, "r²SCAN-D4": 8.82, "B2GP-PLYP-D3(BJ)": 8.63}, "agreement": "They agree on its sign, and span 0.56 eV (7% of ωB97M-V's).", "of_which_eV": {"zero-point": -0.08, "spin–orbit": 0.0}}]}], "notes": ["Some or all of the channels that give an ion of TiF(NMe2)2 are missing here, and they may need much less than those given."]}, "structures": [{"species": "TiF2(NMe2)2", "spin": "singlet", "starts_relaxed": {"by the learned potential": 32, "by DFT": 1}, "in_ωB97X-D3(BJ)": {"parts": [{"part": "Ti", "count": 1, "Hirshfeld_charge_e": 0.6}, {"part": "F", "count": 2, "distances_Å": {"Ti–F": 1.793}, "Hirshfeld_charge_e": -0.27}, {"part": "NMe2", "count": 1, "distances_Å": {"Ti–N": 1.851}, "Hirshfeld_charge_e": -0.01}, {"part": "NMe2", "count": 1, "distances_Å": {"Ti–N": 1.86}, "Hirshfeld_charge_e": -0.05}], "angles_degrees": {"F–Ti–F": [113], "F–Ti–N": [109, 110, 111], "N–Ti–N": [106]}, "zero_point_energy_eV": 4.611, "atoms_Å": "Ti 0.000 0.000 0.000; F -0.036 1.576 -0.853; F -0.857 0.045 1.573; C 2.802 -0.217 -0.696; N 1.744 -0.573 0.232; C 2.159 -1.416 1.338; H 3.231 -1.117 -1.174; H 3.620 0.320 -0.181; H 2.411 0.439 -1.489; H 1.307 -1.619 2.005; H 2.951 -0.929 1.935; H 2.551 -2.385 0.976; C -0.337 -2.508 -1.681; N -0.807 -1.280 -1.082; C -2.197 -0.965 -1.364; H -0.423 -2.477 -2.784; H -0.921 -3.378 -1.324; H 0.719 -2.673 -1.422; H -2.490 -0.017 -0.878; H -2.374 -0.843 -2.449; H -2.877 -1.750 -0.984"}}, {"species": "TiF2(NMe2)2⁺", "spin": "doublet", "⟨S²⟩_in_ωB97M-V": 0.81, "starts_relaxed": {"by the learned potential": 28, "by DFT": 2}, "in_ωB97X-D3(BJ)": {"parts": [{"part": "Ti", "count": 1, "Hirshfeld_charge_e": 0.72, "Hirshfeld_spin": -0.18}, {"part": "F", "count": 2, "distances_Å": {"Ti–F": 1.751}, "Hirshfeld_charge_e": -0.21, "Hirshfeld_spin": 0.0}, {"part": "NMe2", "count": 1, "distances_Å": {"Ti–N": 2.011}, "Hirshfeld_charge_e": 0.44, "Hirshfeld_spin": 0.84}, {"part": "NMe2", "count": 1, "distances_Å": {"Ti–N": 1.841}, "Hirshfeld_charge_e": 0.25, "Hirshfeld_spin": 0.33}], "angles_degrees": {"F–Ti–F": [124], "F–Ti–N": [105, 111], "N–Ti–N": [97]}, "zero_point_energy_eV": 4.571, "atoms_Å": "Ti 0.000 0.000 0.000; F -0.336 1.656 0.459; F -0.150 -1.365 1.086; C 2.576 1.188 -1.072; N 1.921 -0.008 -0.594; C 2.726 -1.207 -0.564; H 2.938 1.024 -2.103; H 3.458 1.402 -0.442; H 1.895 2.049 -1.047; H 2.145 -2.065 -0.202; H 3.593 -1.049 0.103; H 3.120 -1.416 -1.574; C -0.993 -1.761 -2.076; N -0.731 -0.391 -1.644; C -1.156 0.646 -2.580; H -0.453 -1.965 -3.016; H -2.072 -1.898 -2.256; H -0.670 -2.480 -1.309; H -0.950 1.646 -2.173; H -0.623 0.526 -3.538; H -2.238 0.558 -2.770"}}, {"species": "TiF2(NMe2)2⁻", "spin": "doublet", "⟨S²⟩_in_ωB97M-V": 0.75, "starts_relaxed": {"by the learned potential": 28, "by DFT": 2}, "in_ωB97X-D3(BJ)": {"parts": [{"part": "Ti", "count": 1, "Hirshfeld_charge_e": 0.43, "Hirshfeld_spin": 0.89}, {"part": "F", "count": 2, "distances_Å": {"Ti–F": 1.883}, "Hirshfeld_charge_e": -0.37, "Hirshfeld_spin": 0.02}, {"part": "NMe2", "count": 2, "distances_Å": {"Ti–N": 1.976}, "Hirshfeld_charge_e": -0.35, "Hirshfeld_spin": 0.04}], "angles_degrees": {"F–Ti–F": [114], "F–Ti–N": [109, 111], "N–Ti–N": [103]}, "zero_point_energy_eV": 4.499, "atoms_Å": "Ti 0.000 0.000 0.000; F -0.484 1.786 -0.346; F -0.817 -0.716 1.538; C 2.648 0.073 1.383; N 1.969 -0.113 0.128; C 2.889 -0.185 -0.975; H 3.254 1.010 1.417; H 3.352 -0.761 1.615; H 1.920 0.119 2.212; H 2.341 -0.314 -1.923; H 3.604 -1.038 -0.881; H 3.515 0.734 -1.073; C 0.272 -2.385 -1.890; N -0.412 -1.169 -1.540; C -1.599 -0.976 -2.331; H 0.613 -2.393 -2.954; H -0.368 -3.290 -1.763; H 1.163 -2.519 -1.256; H -2.102 -0.035 -2.048; H -1.379 -0.911 -3.423; H -2.341 -1.801 -2.212"}}], "notes_on_the_results": {"doubts": ["In the reference determinant of B2GP-PLYP-D3(BJ), TiF2(NMe2)2⁺ is a mixture of spins (⟨S²⟩ is 1.07, against 0.75 for a pure doublet), which makes B2GP-PLYP-D3(BJ) less sure.", "The singlet of TiF2(NMe2)⁻ lies too close to its triplet to be sure of its spin.", "The methods disagree on the spin of TiF2(NMe2)⁻: in CCSD(T) the singlet, at the neutral's structure, is 0.12 eV below the relaxed triplet that is given, in electronic energy."]}, "run_times": ["search over shapes, conformers and spins, with the learned potential OrbMol-v2, 2 runs (12 to 21 atoms): 21 to 73 s each on 4 vCPUs (AMD EPYC).", "ωB97X-D3(BJ) relaxations of a neutral species, with its vibrations, and its single points in four functionals and with spin–orbit coupling, and its ions at that structure, its Hartree–Fock orbitals and its dipole in small fields, in PySCF, 2 runs (12 to 21 atoms): 1,166 to 1,777 s each on 8 vCPUs (AMD EPYC, Intel Xeon).", "search over the ions' shapes, conformers and spins, with the learned potential OrbMol-v2, 3 runs (9 to 21 atoms): 76 to 150 s each on 4 vCPUs (AMD EPYC).", "ωB97X-D3(BJ) relaxations of a cation, with its vibrations, and its single points in four functionals and with spin–orbit coupling, in PySCF, 2 runs (12 to 21 atoms): 749 to 2,506 s each on 8 vCPUs (AMD EPYC).", "ωB97X-D3(BJ) relaxations of an anion, with its vibrations, and its single points in four functionals and with spin–orbit coupling, in PySCF, 2 runs (12 to 21 atoms): 1,583 to 2,244 s each on 8 vCPUs (AMD EPYC).", "ωB97X-D3(BJ) relaxations of a neutral species, with its vibrations, and its single points in four functionals and with spin–orbit coupling, in PySCF (20 atoms): 1,347 s on 8 vCPUs (AMD EPYC).", "ωB97X-D3(BJ) relaxations of a neutral species, with its vibrations, and its single points in four functionals and with spin–orbit coupling, and its ions at that structure, its Hartree–Fock orbitals and its dipole in small fields, in PySCF, 2 runs (1 to 9 atoms): 14 to 333 s each on 4 vCPUs (AMD EPYC).", "ωB97X-D3(BJ) relaxations of a cation, with its vibrations, and its single points in four functionals and with spin–orbit coupling, in PySCF, 2 runs (1 to 9 atoms): 10 to 185 s each on 4 vCPUs (AMD EPYC, Intel Xeon).", "ωB97X-D3(BJ) relaxations of an anion, with its vibrations, and its single points in four functionals and with spin–orbit coupling, in PySCF, 2 runs (1 to 9 atoms): 13 to 236 s each on 4 vCPUs (AMD EPYC)."]}